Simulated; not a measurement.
{"fragment": "SiF2N(CH3)2", "formula": "SiC2H6NF2", "face": "IrSi(011)", "about": "Part of a network of reactions for the thermal atomic layer deposition of IrSi on itself. The slab was cut from the crystal at rev-vdW-DF2's lattice (a = 5.556, b = 3.295, c = 6.265 Å), and is 7.4 Å thick, with its lowest 50% of atoms held and Si outermost. In rev-vdW-DF2 it had the lowest surface energy, by only 1 to 3%, of 38 endings of 9 low-index faces that aren't polar, each in its smallest cell, at chemical potentials midway between those of the film's equilibria with its two neighbouring solids. In rev-vdW-DF2's tests of this slab with Cl, CO and an adatom, a finer k-mesh than the energies' moved an energy of adsorption by up to 0.03 eV (1.6%), and more held layers by 0.07 eV (4.1%), where the percentages are of those energies' mean size.", "method": "Plane-wave PAW DFT. rev-vdW-DF2 made the structures and vibrations, from starts that learned potentials proposed, and r²SCAN+rVV10, optB88-vdW and RPBE are single points on those structures. optB88-vdW is close kin to rev-vdW-DF2, so their agreement shows little, and RPBE has no dispersion, so it binds large fragments too weakly. A star marks what is adsorbed. Each fragment is alone in its cell on a clean face, where a film that grows is crowded and rough. Energies are electronic, with no zero-point energy unless they say so. The slab is Ir48Si48, with its lowest 48 atoms held, in a cell of 1.57 nm² by 25 Å, with a dipole correction. Its k-mesh is 2×2 shifted for structures and 2×2 shifted for energies, which are extrapolated from a Gaussian smearing of 0.2 eV. Each energy had a search for lower electronic states. rev-vdW-DF2's also tested for a magnet, and the other methods have spin only where it found one. Free molecules and solids were relaxed in rev-vdW-DF2 too, in cells and meshes of their own, and each method has one cutoff for them and the slab. Atoms count as bonded within 1.22 times the sum of their covalent radii plus 0.1 Å, and hollows of different stacking aren't told apart. Wavenumbers are with the slab held still, so by the reduced mass the stretch of a bond to one of its atoms is too low, by up to about half where that atom is much the lighter.", "search": "The learned potential PET-MAD relaxed 112 starts, which were made by docking it at random sites. It then tried 96 changes to the lowest. Another learned potential relaxed 144 more starts. DFT relaxed 4 of the proposed structures.", "known_errors": ["Against 9 binding energies of H, O and small molecules on Ru, Rh and Ir, derived from measurements, the mean absolute error was 0.33 eV (29% of the mean size) in rev-vdW-DF2, 0.49 (43%) in r²SCAN+rVV10, 0.33 (29%) in optB88-vdW and 0.29 (25%) in RPBE. In rev-vdW-DF2, all of them were too strong. RPBE's error is mostly that of NH₃ and two alkanes, which it binds too weakly or not at all. In rev-vdW-DF2, 7 differences between them of over 0.2 eV (0.61 on average) were 25% off, and 100% had the right sign. So rev-vdW-DF2 missed our pass mark (0.2 eV and 25%, with differences under 50% off and 85% right in sign). Trends between faces are barely tested. No measured case had a halogen, a precursor or a large ligand, or was on Mo or a compound.", "A random 75 early fragments were searched again, about three times as hard and from another seed. In rev-vdW-DF2 that found a state over 0.1 eV lower (3% of a mean formation energy) in 6 of them, by at most 0.8 eV. The larger ones among them had had about 50 to 65 starts on PET-MAD, where later ones have 112."], "first_starts_that_became_something_else_on_PET-MAD": {"SiFN(CH3)2* + F*": 13, "SiN(CH3)2* + 2 F*": 1}, "formation_energy_eV": {"reaction": "2 CH4(g) + NH3(g) + SiH4(g) + 2 HF(g) → SiF2N(CH3)2* + 5.5 H2(g)", "rev-vdW-DF2": -3.55, "r²SCAN+rVV10": -3.89, "optB88-vdW": -3.66, "RPBE": -1.64, "range": "2.25 eV, 71% of their mean size (0.34 eV without RPBE)", "signs": "agree"}, "in_rev-vdW-DF2": {"bonded": "N to 1 Si; Si to 1 Ir and 1 Si", "bonds_to_the_slab_Å": {"N5–Si(s)": [1.94], "Si10–Ir(s)": [2.28], "Si10–Si(s)": [2.74]}, "own_bonds_Å": {"C1–N5": 1.49, "N5–C6": 1.49, "N5–Si10": 1.89, "Si10–F11": 1.61, "Si10–F12": 1.61}, "bader_charge_e": 0.2, "bader_charges_e": {"C1": 0.28, "N5": -1.52, "C6": 0.28, "Si10": 2.67, "F11": -0.86, "F12": -0.86}, "work_function_eV": {"clean": 4.95, "with_it": 4.52}, "d_band_centre_of_the_bonded_atoms_when_clean_eV": -2.08, "largest_move_of_a_slab_atom_Å": 0.24, "poses_and_their_eV_above_it_on_the_structures_mesh": [["N to 1 Si; Si to 1 Ir and 1 Si", 0.0], ["N to 1 Si; Si to 1 Ir and 1 Si", 0.1], ["N to 1 Si; Si to 2 Ir", 0.22]], "structure_Å": "C1 0.00 0.00 2.65; H2 -0.06 0.37 3.68; H3 -0.88 0.34 2.08; H4 0.02 -1.10 2.65; N5 1.25 0.51 2.01; C6 2.44 0.01 2.76; H7 2.44 -1.09 2.74; H8 2.39 0.37 3.80; H9 3.36 0.38 2.29; Si10 1.26 2.36 1.65; F11 -0.11 2.84 2.37; F12 2.38 2.90 2.69; Si(s) 1.41 0.10 0.12; Ir(s) 1.65 2.44 -0.59"}, "run_times": ["a search for a fragment's poses with the learned potential PET-MAD (108 atoms): 839 s on 16 vCPUs (Intel Xeon).", "relaxations with a learned potential, and not DFT (108 atoms): 20 s on one shared H100.", "rev-vdW-DF2 relaxation of a slab, 5 runs (96 to 108 atoms): 55 to 996 s each on 16 vCPUs (AMD EPYC, Intel Xeon).", "rev-vdW-DF2 single point on a slab, with a search for lower electronic states, 3 runs (96 to 108 atoms): 29 to 353 s each on 16 vCPUs (AMD EPYC).", "r²SCAN+rVV10 single point on a slab, with a search for lower electronic states, 2 runs (96 to 108 atoms): 116 to 430 s each on 16 vCPUs (AMD EPYC, Intel Xeon).", "optB88-vdW single point on a slab, with a search for lower electronic states, 2 runs (96 to 108 atoms): 31 to 72 s each on 16 vCPUs (AMD EPYC, Intel Xeon).", "RPBE single point on a slab, with a search for lower electronic states, 2 runs (96 to 108 atoms): 21 to 36 s each on 16 vCPUs (AMD EPYC).", "rev-vdW-DF2 force constants of an adsorbate by finite differences in the DFT code, 2 runs (108 atoms): 884 to 1,989 s each on 16 vCPUs (AMD EPYC, Intel Xeon)."]}